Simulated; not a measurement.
{"formula": "SbO(SO4)", "space_group": "P-1", "property": "orbital make-up of the electronic states", "method": {"name": "r²SCAN, with Löwdin's projections of the states", "program": "our DFT code", "known_error": "In our tests on 61 crystals, our DFT code and VASP agreed within 0.05 eV on a centre and 1 point on a share nine times in ten, but another choice of orbitals often changes a share by 10 to 60% of itself, and typically moves a centre by 0.1 eV, or by 0.3 for an early metal's d and 0.7 for a metal's p."}, "notes": ["Our DFT code projects the states on free atoms' orbitals, made orthogonal by Löwdin's method, and our own script averages over energy, so counts and shares are approximate.", "A shell's centre is the mean energy of the middle 80% of its filled states, over all its element's atoms, and its marks are the means around their 10% and 90% points. Its count includes its share of the bonds, so a formally empty shell has one too.", "Energies are from the valence-band top, and states are counted down to −12 eV, or −17 for Sb 5s. A shell may have gaps between its marks, so its centre is a mean and needn't be a level. Weight in a distant band can pull a mark far out, and the centre too.", "The shares of the highest filled and the lowest empty state are means over any states that are degenerate with them. Those within 0.3 eV can differ, since a flatter band nearby can outweigh that state.", "The rest of the states lies in shells that aren't named, such as most elements' outer s, or in no orbital, as between the atoms.", "These states are calculated without spin–orbit coupling, which would split Sb 5p.", "The remaining notes are on the crystal's structure and ground state.", "The gap in r²SCAN is typically 20 to 30% too narrow, by our tests."], "caution": "Some of these results are doubtful; see the notes after them.", "structure": {"cell": {"a": 5.172, "b": 5.684, "c": 7.596, "alpha": 67.92, "beta": 70.12, "gamma": 87.89}, "sites": [["Sb", "1a", 0, 0, 0], ["Sb", "1b", 0, 0, 0.5], ["S", "2i", 0.4087, 0.6263, 0.2353], ["O", "2i", 0.0981, 0.9508, 0.758], ["O", "2i", 0.3073, 0.77, 0.0644], ["O", "2i", 0.2821, 0.3309, 0.8555], ["O", "2i", 0.3072, 0.7179, 0.4006], ["O", "2i", 0.3337, 0.3542, 0.3036]], "relaxed_in": "r²SCAN", "starting_structure": "a calculated one from the Alexandria database"}, "values": {"filled_shells": {"Sb 5s": {"electrons_per_atom": 1.3, "centre_eV": -6.66, "lower_mark_eV": -11.6, "upper_mark_eV": -0.3}, "Sb 5p": {"electrons_per_atom": 1.1, "centre_eV": -6.4, "lower_mark_eV": -10.4, "upper_mark_eV": -2.3}, "S 3p": {"electrons_per_atom": 1.2, "centre_eV": -7.58, "lower_mark_eV": -9.4, "upper_mark_eV": -4.5}, "O 2p": {"electrons_per_atom": 4.9, "centre_eV": -3.95, "lower_mark_eV": -8.6, "upper_mark_eV": -1.7}}, "shares_within_0.3_eV_of_the_valence_band_top_percent": {"O 2p": 55, "Sb 5s": 33, "Sb 5p": 2, "S 3p": 1, "the rest": 10}, "shares_within_0.3_eV_of_the_conduction_band_bottom_percent": {"Sb 5s": 34, "O 2p": 25, "Sb 5p": 19, "S 3p": 4, "the rest": 17}, "shares_of_the_highest_filled_state_percent": {"O 2p": 55, "Sb 5s": 34, "Sb 5p": 2, "S 3p": 1, "the rest": 9}, "shares_of_the_lowest_empty_state_percent": {"Sb 5s": 34, "O 2p": 25, "Sb 5p": 19, "S 3p": 4, "the rest": 18}}, "ground_state": {"method": "r²SCAN", "program": "our DFT code", "energy_above_hull_meV_per_atom": 64, "magnetic_order": "none"}, "notes_on_the_results": {"notes": ["What a shell has below the lowest energy that is counted, as in the 2s bands of N, O and F, is left out, so its count can be short. That limit may run through a band here, so the marks and centres of Sb 5p may depend on it."]}, "run_times": {"this_property": ["Our DFT code, r²SCAN single point with density of states (14 atoms, 100 k-points, 1,188-point k-mesh for the density of states): 34 s on 16 vCPUs (AMD EPYC)."]}}